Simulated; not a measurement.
{"material": "HfO2 with Al on 12.5% of the cation sites, Ce on 6.25% of the cation sites and compensating vacancies on 3.12% of the O sites, stress-free", "series": ["Fluorite oxides with 4 Al on cation sites, 2 Ce on cation sites and 2 anion vacancies, in a cell of 32 formula units, stress-free: the host changes", "HfO2 with 4 Al on cation sites, 2 X on cation sites and 2 anion vacancies, in a cell of 32 formula units, stress-free: the element X changes", "HfO2 with 2n Al on cation sites, n Ce on cation sites and n anion vacancies, in a cell of 32 formula units, stress-free: the number n changes", "HfO2 with 4 X on cation sites, 2 Ce on cation sites and 2 anion vacancies, in a cell of 32 formula units, stress-free: the element X changes"], "method": "Plane-wave PAW DFT in our DFT code, with static nuclei, in a neutral periodic cell of 32 formula units, Hf26Al4Ce2O62. Structures were searched with the learned potential PET-MAD, which also proposed the steps, and relaxed on r²SCAN+rVV10's forces at the k-point (¼, ¼, ¼). Values in r²SCAN, PBEsol and LDA are each relaxed again in that functional, on its own lattice, and HSE06's are single points on the r²SCAN+rVV10 structures. Energies, gaps and charges are taken on four k-points that include Γ, after a search for lower electronic states, which also tries spin in the main method, and in the others if the gap is narrow. A gap is between the last filled and the first empty level there, a defect's included. The smooth cutoff is centred at 570 eV, or 510 eV in HSE06. The cell's edges are free and its angles held. The polar phase's long axis is a, its polar and spacer layers alternate along b, and its polar axis is c. Space groups are those of the pure oxides. The starting state was tested for a plateau by relaxing its atoms further, towards 0.001 eV/Å, and then its cell if they moved, and any fall of over 0.5 meV per formula unit was kept. The reversed states and any minimum on a route weren't tested so. The cations are in one fixed quasi-random arrangement. Coordinations are Hoppe's effective ones, with their weighted bond lengths. The dopants' and vacancies' sites aren't searched again in the reversed state, so it can differ in energy. Uniform reversal is a climbing elastic band on which the rows of anions along c are held in step, as is the ions' net shift along a and b. The atoms are otherwise free. A barrier is its top over the starting state. That top wasn't tested for a second unstable direction, so a lower way may lie beside it. The polarisation is half the charge that a reversal moves along c, by Berry phases. Those phases, and the images' and the reversed state's energies, are at (¼, ¼, ¼). The steepest slope is the field along c at which the band's own path would run downhill throughout. Nothing is relaxed in a field, so it only estimates the intrinsic coercive field. Real films switch by nuclei and moving walls, at lower fields. The free path holds no atoms, and its barrier depends on the cell's size. It was searched with PET-MAD, on which its way between the saddles rests. The other methods have only the saddle that is highest in the main one.", "known_errors": ["The checks against measurements give mean differences, for r²SCAN+rVV10 unless another method is named. Our marks were set beforehand. A value's is in brackets, and changes between compositions or stresses have to be within 50% of their size, with 80% going the right way.", "The polarisation by the tetragonal route, against spontaneous ones inferred from Y-doped HfO2 films: 12% off on 3 values (mark 20%). This met our marks.", "That polarisation, against √3 times the remanent one of (111) HfO2 films with Ce, Y or Zr: 2.1 times as large on 5 values (mark 20%); the changes are 46% off; 2 of 2 go the right way. This missed our marks. A remanent value counts only the part of a film that is polar and switches.", "The steepest slope of a uniform reversal's energy against its polarisation, on the route where it's least, against the coercive fields along c of (111) HfO2 films with Ce, Y or Zr: 7.7 times as large on 5 values (mark 50%). This missed our marks. Films switch by nuclei and moving walls.", "Barriers have no measured values. Other dopants weren't checked, nor the effects of vacancies or strain.", "VASP's r²SCAN+rVV10 differs by 4% on 22 barriers (of 74 meV per formula unit on average).", "In undoped crystals, on 24 barriers (of 106 meV per formula unit on average), the differences from the RPA are 5% for r²SCAN+rVV10, 7% for r²SCAN, 5% for PBEsol, 9% for LDA and 12% for HSE06.", "The free path is searched twice, the second time harder, and the lower sound one is kept. ", "Our DFT code warns that the Berry phases' mesh is coarse, but 2×2×4 k-points changed 15 polarisations by 0.3% at most.", "Another quasi-random arrangement of the dopants changed 48 uniform barriers by 11% on average, and 37 meV per formula unit at most."], "doubts": ["Some of these results are doubtful; see the notes after them."], "starting_state": {"r²SCAN+rVV10": {"a_b_c_A": [5.236, 4.974, 5.051], "volume_per_cation_site_A3": 32.89, "by_element": {"Al": {"coordination": 5.2, "bond_A": 1.915, "bader_charge_e": 2.59}, "Hf": {"coordination": 6.5, "bond_A": 2.118, "bader_charge_e": 2.72}, "Ce": {"coordination": 6.6, "bond_A": 2.271, "bader_charge_e": 2.39}, "O": {"coordination": 3.2, "bond_A": 2.092, "bader_charge_e": -1.39}}, "mean_anion_shifts_from_fluorite_A": {"tetragonal_along_a": 0.355, "polar_along_c": 0.223, "antipolar_along_c": 0.271}}, "gap_eV": {"r²SCAN+rVV10": 1.82, "HSE06": 3.34}}, "uniform_reversal": {"by the tetragonal structure": {"motion": "The threefold oxygens go back through their fluorite sites, and the same layers end polar.", "no_band_to_a_reversed_state": "In r²SCAN+rVV10 the reversed state relaxed to a structure nearer to the tetragonal phase. It ended 0.34 Å rms from the pure tetragonal phase, with 2 atoms over 0.7 Å from its sites, and 17% of the way to the polar phase.", "HSE06_along_the_band": {"about": "The r²SCAN+rVV10 top is image 3, where the start is 0. HSE06 was run on each inner image whose r²SCAN+rVV10 energy over the start is positive and exceeds 80% of HSE06's at that top, and its highest counts as its top. Its own path wasn't relaxed.", "energy_by_image_meV_per_formula_unit": {"2": 8.9, "3": 12.8, "4": 4.0}}, "r²SCAN+rVV10": {"tetragonal_minimum": "a distorted one, in which only 26% of the Hf and Zr that could have eight bonds keep them", "anions'_mean_travel_against_the_cations_A": 0.245, "effective_charge_of_an_anion_over_that_travel_e": -1.92, "images": {"charge_switched_uC_per_cm2": [0.0, 6.4, 13.9, 20.8, 31.5, 39.5, 44.3], "energy_meV_per_formula_unit": [0.0, 6.8, 18.3, 22.5, 14.2, -2.3, -11.4], "largest_force_left_eV_per_A": 0.06}}, "top": {"r²SCAN+rVV10": {"a_b_c_A": [5.23, 5.018, 5.059], "volume_per_cation_site_A3": 33.2, "by_element": {"Al": {"coordination": 4.5, "bond_A": 1.864, "bader_charge_e": 2.59}, "Hf": {"coordination": 6.2, "bond_A": 2.11, "bader_charge_e": 2.73}, "Ce": {"coordination": 6.8, "bond_A": 2.278, "bader_charge_e": 2.4}, "O": {"coordination": 3.0, "bond_A": 2.078, "bader_charge_e": -1.39}}, "mean_anion_shifts_from_fluorite_A": {"tetragonal_along_a": 0.334, "polar_along_c": 0.105, "antipolar_along_c": 0.146}}, "gap_eV": {"r²SCAN+rVV10": 2.06, "HSE06": 3.58}}}, "with the layers changing roles": {"motion": "The spacer layers turn polar as the polar ones turn into spacers. Halfway is the Pbcn structure, or the tetragonal one where the antipolar shift vanishes.", "barrier_meV_per_formula_unit": {"r²SCAN+rVV10": 28.8, "r²SCAN": 21.3, "PBEsol": 26.2, "LDA": 29.2, "HSE06": 17.8}, "HSE06_along_the_band": {"about": "The r²SCAN+rVV10 top is image 6, where the start is 0. HSE06 was run on each inner image whose r²SCAN+rVV10 energy over the start is positive and exceeds 80% of HSE06's at that top, and its highest counts as its top. Its own path wasn't relaxed.", "energy_by_image_meV_per_formula_unit": {"3": 7.7, "4": 12.5, "5": 16.2, "6": 17.8, "7": 13.8, "8": 12.0, "9": 15.8, "10": 15.7, "11": 15.1, "12": 11.9, "13": 8.0, "the band's end": 7.2}}, "polarisation_uC_per_cm2": {"r²SCAN+rVV10": 38.1, "r²SCAN": 35.1, "PBEsol": 38.9, "LDA": 41.3}, "steepest_slope_as_a_field_there_and_back_MV_per_cm": {"r²SCAN+rVV10": [8.5, 4.3], "r²SCAN": [7.0, 3.8], "PBEsol": [7.8, 4.0], "LDA": [9.0, 4.3]}, "reversed_state's_energy_meV_per_formula_unit": {"r²SCAN+rVV10": 12.6, "r²SCAN": 10.2, "PBEsol": 10.8, "LDA": 11.7}, "antipolar_shift_near_halfway_A": {"r²SCAN+rVV10": 0.11, "r²SCAN": 0.11, "PBEsol": 0.1, "LDA": 0.09}, "r²SCAN+rVV10": {"anions'_mean_travel_against_the_cations_A": 0.417, "effective_charge_of_an_anion_over_that_travel_e": -1.94, "images": {"charge_switched_uC_per_cm2": [0.0, 3.8, 8.2, 12.7, 17.4, 22.5, 27.6, 37.4, 51.4, 56.6, 57.9, 60.9, 66.6, 71.6, 76.2], "energy_meV_per_formula_unit": [0.0, 2.7, 9.8, 17.3, 23.6, 27.7, 29.0, 23.6, 20.2, 23.1, 23.1, 22.7, 19.1, 14.8, 12.6], "largest_force_left_eV_per_A": 0.08}}, "top": {"r²SCAN+rVV10": {"a_b_c_A": [5.249, 5.026, 5.048], "volume_per_cation_site_A3": 33.29, "by_element": {"Al": {"coordination": 4.7, "bond_A": 1.879, "bader_charge_e": 2.59}, "Hf": {"coordination": 6.0, "bond_A": 2.104, "bader_charge_e": 2.72}, "Ce": {"coordination": 6.9, "bond_A": 2.284, "bader_charge_e": 2.41}, "O": {"coordination": 2.9, "bond_A": 2.074, "bader_charge_e": -1.39}}, "mean_anion_shifts_from_fluorite_A": {"tetragonal_along_a": 0.34, "polar_along_c": 0.069, "antipolar_along_c": 0.15}}, "gap_eV": {"r²SCAN+rVV10": 2.06, "HSE06": 3.6}}}, "across the cation planes": {"motion": "The threefold oxygens go on through a plane of cations, by the Pbcm structure. That moves charge the opposite way to the other two routes.", "barrier_meV_per_formula_unit": {"r²SCAN+rVV10": 174.8, "r²SCAN": 191.2, "PBEsol": 174.5, "LDA": 167.0, "HSE06": 207.5}, "polarisation_uC_per_cm2": {"r²SCAN+rVV10": 81.1, "r²SCAN": 85.3, "PBEsol": 81.1, "LDA": 81.0}, "steepest_slope_as_a_field_there_and_back_MV_per_cm": {"r²SCAN+rVV10": [17.7, 17.9], "r²SCAN": [19.1, 18.3], "PBEsol": [17.7, 17.2], "LDA": [17.5, 17.1]}, "reversed_state's_energy_meV_per_formula_unit": {"r²SCAN+rVV10": 7.9, "r²SCAN": 3.6, "PBEsol": 6.9, "LDA": 10.1}, "r²SCAN+rVV10": {"anions'_mean_travel_against_the_cations_A": 0.838, "effective_charge_of_an_anion_over_that_travel_e": -2.05, "images": {"charge_switched_uC_per_cm2": [0.0, 7.7, 20.4, 36.7, 57.4, 79.9, 106.1, 128.2, 144.8, 155.1, 162.3], "energy_meV_per_formula_unit": [0.0, 10.4, 55.2, 103.7, 153.1, 174.8, 147.2, 97.1, 38.6, 16.1, 7.9], "largest_force_left_eV_per_A": 0.08}}, "top": {"r²SCAN+rVV10": {"a_b_c_A": [5.23, 4.943, 4.934], "volume_per_cation_site_A3": 31.88, "by_element": {"Al": {"coordination": 5.1, "bond_A": 1.915, "bader_charge_e": 2.59}, "Hf": {"coordination": 6.2, "bond_A": 2.114, "bader_charge_e": 2.71}, "Ce": {"coordination": 6.0, "bond_A": 2.254, "bader_charge_e": 2.37}, "O": {"coordination": 3.0, "bond_A": 2.076, "bader_charge_e": -1.38}}, "mean_anion_shifts_from_fluorite_A": {"tetragonal_along_a": 0.369, "polar_along_c": 0.624, "antipolar_along_c": 0.619}}, "gap_eV": {"r²SCAN+rVV10": 1.56, "HSE06": 2.99}}}}, "easiest_uniform_route": {"r²SCAN+rVV10": "with the layers changing roles", "r²SCAN": "with the layers changing roles", "PBEsol": "with the layers changing roles", "LDA": "with the layers changing roles", "HSE06": "with the layers changing roles"}, "lowest_free_path_found": {"search": "PET-MAD relaxed 8 paths, towards 2 reversed states. The one that was kept, by its r²SCAN+rVV10 top, began as the route with the layers changing roles, taken as a moving front. It has 2 high summits in PET-MAD, of which r²SCAN+rVV10 refined 1.", "barrier_meV_per_formula_unit": {"r²SCAN+rVV10": 15.0, "r²SCAN": 9.4, "PBEsol": 13.2, "LDA": 13.7}, "PET-MAD": {"deepest_well_on_the_way_under_both_polar_states_meV_per_formula_unit": 16}, "r²SCAN+rVV10": {"barrier_eV_per_cell": 0.48, "barrier_over_the_lowest_uniform_one": 0.52, "rows_of_oxygen_at_the_top": {"under a fifth of the way": 9, "on their way": 7, "over four fifths of the way": 0}}, "top": {"r²SCAN+rVV10": {"a_b_c_A": [5.255, 5.013, 5.056], "volume_per_cation_site_A3": 33.3, "by_element": {"Al": {"coordination": 4.6, "bond_A": 1.873, "bader_charge_e": 2.59}, "Hf": {"coordination": 6.2, "bond_A": 2.108, "bader_charge_e": 2.72}, "Ce": {"coordination": 6.9, "bond_A": 2.284, "bader_charge_e": 2.4}, "O": {"coordination": 3.0, "bond_A": 2.078, "bader_charge_e": -1.39}}, "mean_anion_shifts_from_fluorite_A": {"tetragonal_along_a": 0.35, "polar_along_c": 0.141, "antipolar_along_c": 0.197}}, "gap_eV": {"r²SCAN+rVV10": 2.04, "HSE06": 3.58}}}, "changes": {"from": "HfO2, stress-free", "the barrier to uniform reversal with the layers changing roles, in meV per formula unit": "Not compared, as the two cases' bands pass by different structures halfway.", "the barrier to uniform reversal across the cation planes, in meV per formula unit": {"r²SCAN+rVV10": 7.1, "r²SCAN": 9.2, "PBEsol": 4.0, "LDA": 0.8, "HSE06": 7.4, "methods_agree_on_the_sign": "too close to tell"}, "the barrier on the lowest free path found, in meV per formula unit": {"r²SCAN+rVV10": -45.9, "r²SCAN": -56.0, "PBEsol": -46.8, "LDA": -46.0, "methods_agree_on_the_sign": "yes", "note": "The two paths lead to different reversed states, by different routes, which the methods can rank differently."}, "the polarisation that reverses across the cation planes, in μC/cm²": {"r²SCAN+rVV10": 12.9, "r²SCAN": 16.0, "PBEsol": 13.4, "LDA": 13.6, "methods_agree_on_the_sign": "yes"}}, "r²SCAN+rVV10_structure_at_the_top_with_the_layers_changing_roles": {"cell_A": [[10.498, 0.0, 0.0], [0.0, 10.052, 0.0], [0.0, 0.0, 10.096]], "fractional_positions": {"Al": "0.0228 0.9882 0.0089; 0.4955 0.5049 0.5640; 0.4717 0.7546 0.7627; 0.7760 0.4953 0.2393", "Hf": "0.0059 0.9973 0.4988; 0.9916 0.2267 0.2368; 0.9877 0.2353 0.7538; 0.0171 0.4869 0.0141; 0.0018 0.4968 0.5051; 0.9885 0.7433 0.2456; 0.9834 0.7495 0.7706; 0.2424 0.0169 0.2654; 0.2252 0.0019 0.7651; 0.2744 0.2545 0.0215; 0.2502 0.2543 0.5230; 0.2314 0.5046 0.7596; 0.2624 0.7469 0.0138; 0.2463 0.7592 0.5265; 0.5026 0.0045 0.9990; 0.5175 0.9900 0.5302; 0.4857 0.2395 0.7541; 0.5025 0.5167 0.9970; 0.4770 0.7811 0.2699; 0.7410 0.0007 0.2376; 0.7391 0.9956 0.7605; 0.7650 0.2484 0.9929; 0.7690 0.2403 0.4909; 0.7360 0.5038 0.7446; 0.7473 0.7377 0.0086; 0.7683 0.7363 0.5058", "Ce": "0.2591 0.5159 0.2754; 0.5084 0.2613 0.2795", "O": "0.1481 0.1292 0.1209; 0.1000 0.1307 0.3755; 0.1399 0.1284 0.6297; 0.0777 0.1023 0.8736; 0.1091 0.3743 0.1550; 0.1664 0.3997 0.4224; 0.0828 0.3849 0.6564; 0.1677 0.3732 0.9049; 0.1423 0.6353 0.1290; 0.0941 0.6368 0.3843; 0.1416 0.6283 0.6295; 0.0912 0.6165 0.8773; 0.0749 0.8962 0.1586; 0.1610 0.8943 0.4108; 0.0859 0.8812 0.6536; 0.1584 0.8766 0.9094; 0.3976 0.1167 0.1321; 0.3384 0.1664 0.3697; 0.3922 0.1135 0.6225; 0.3437 0.1144 0.8815; 0.3801 0.3827 0.1469; 0.4271 0.4088 0.4319; 0.3308 0.3535 0.6749; 0.4280 0.3488 0.9142; 0.4101 0.6400 0.1346; 0.3649 0.6644 0.3955; 0.3968 0.6168 0.6553; 0.3399 0.5982 0.9012; 0.3280 0.8664 0.1631; 0.3971 0.9163 0.3969; 0.3382 0.8592 0.6710; 0.4168 0.8480 0.9109; 0.6517 0.1474 0.1285; 0.6153 0.1012 0.3857; 0.6457 0.1238 0.6294; 0.5978 0.1320 0.8789; 0.6846 0.3681 0.3457; 0.5798 0.3838 0.6591; 0.6665 0.4030 0.9156; 0.6515 0.5803 0.1416; 0.6421 0.6038 0.5878; 0.5853 0.6476 0.8688; 0.5834 0.8940 0.1468; 0.6378 0.8343 0.3911; 0.5827 0.8643 0.6678; 0.6691 0.8972 0.9167; 0.8977 0.0938 0.1095; 0.8574 0.1024 0.3661; 0.8947 0.1171 0.6158; 0.8377 0.1346 0.8550; 0.8503 0.3561 0.1479; 0.9286 0.3385 0.4044; 0.8299 0.3609 0.6435; 0.9163 0.3633 0.8977; 0.8979 0.6031 0.1276; 0.8398 0.5945 0.3757; 0.8922 0.6154 0.6334; 0.8367 0.6277 0.8723; 0.8208 0.8348 0.1664; 0.9101 0.8479 0.4050; 0.8357 0.8587 0.6530; 0.9143 0.8691 0.9164"}}, "notes_on_the_results": {"doubts": ["In PET-MAD the free path passes through a structure 16 meV per formula unit below both polar states. The barrier that is given counts from the start, and the climb out of that structure is larger.", "The structure found as the free path's top lies no higher than an end of its path in HSE06 (4.4 meV per formula unit), so it's no top there, and isn't given as a barrier."]}, "run_times": ["tighter r²SCAN+rVV10 relaxations of the phases in our DFT code, 14 runs (94 atoms): 55 to 412 s each on 8 vCPUs (AMD EPYC, Intel Xeon).", "one route's r²SCAN+rVV10 relaxations and elastic bands in our DFT code, with starts and steps from PET-MAD, 3 runs (94 atoms): 1,891 to 2,106 s each on 8 vCPUs (AMD EPYC, Intel Xeon).", "a search for paths with PET-MAD, and its r²SCAN+rVV10 saddles in our DFT code, 2 runs (94 atoms): 768 to 1,021 s each on 16 vCPUs (AMD EPYC, Intel Xeon).", "r²SCAN+rVV10 single points in our DFT code, with a search for lower electronic states and Bader charges (94 atoms): 2,297 s on 8 vCPUs (AMD EPYC).", "the phases, bands and saddle relaxed again in r²SCAN, in our DFT code, with steps from PET-MAD (94 atoms): 1,560 s on 8 vCPUs (Intel Xeon).", "tighter r²SCAN relaxations of the phases in our DFT code (94 atoms): 304 s on 8 vCPUs (Intel Xeon).", "r²SCAN single points in our DFT code, with a search for lower electronic states (94 atoms): 1,388 s on 8 vCPUs (Intel Xeon).", "the phases, bands and saddle relaxed again in PBEsol, in our DFT code, with steps from PET-MAD (94 atoms): 1,532 s on 8 vCPUs (AMD EPYC).", "tighter PBEsol relaxations of the phases in our DFT code (94 atoms): 221 s on 8 vCPUs (Intel Xeon).", "PBEsol single points in our DFT code, with a search for lower electronic states (94 atoms): 596 s on 8 vCPUs (Intel Xeon).", "the phases, bands and saddle relaxed again in LDA, in our DFT code, with steps from PET-MAD (94 atoms): 1,299 s on 8 vCPUs (Intel Xeon).", "tighter LDA relaxations of the phases in our DFT code (94 atoms): 294 s on 8 vCPUs (Intel Xeon).", "LDA single points in our DFT code, with a search for lower electronic states (94 atoms): 308 s on 8 vCPUs (AMD EPYC).", "HSE06 single points in our DFT code, with a search for lower electronic states (94 atoms): 4,411 s on 16 vCPUs (AMD EPYC).", "r²SCAN+rVV10 single points in our DFT code, with a search for lower electronic states and Berry phases (94 atoms): 2,702 s on 8 vCPUs (Intel Xeon).", "r²SCAN single points in our DFT code, with a search for lower electronic states and Berry phases (94 atoms): 1,544 s on 8 vCPUs (Intel Xeon).", "PBEsol single points in our DFT code, with a search for lower electronic states and Berry phases (94 atoms): 3,341 s on 8 vCPUs (Intel Xeon).", "LDA single points in our DFT code, with a search for lower electronic states and Berry phases (94 atoms): 1,454 s on 8 vCPUs (Intel Xeon).", "r²SCAN+rVV10 single points in our DFT code, with a search for lower electronic states, 2 runs (94 atoms): 386 to 463 s each on 8 vCPUs (AMD EPYC, Intel Xeon).", "HSE06 single points in our DFT code, with a search for lower electronic states, 3 runs (94 atoms): 18 to 135 s each on one H100."]}